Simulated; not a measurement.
{"formula": "CaMgAu", "space_group": "Pnma", "property": "Raman spectrum", "method": {"name": "harmonic modes at Γ, from force constants by perturbation theory in r²SCAN", "program": "The DFT code, with our own scripts for the modes and their symmetries", "known_error": "In our tests on 8 metals, half of 23 measured Raman lines were met within 2.1%, but three were 13 to 15% off."}, "notes": ["The lines' areas aren't calculated.", "The k-points can move a metal's low modes far: in our tests a denser mesh raised one by half in one metal, and made a large imaginary one real in another.", "The values leave out spin–orbit coupling."], "caution": "Some of these results are doubtful; see the notes after them.", "structure": {"cell": {"a": 7.419, "b": 4.383, "c": 8.677}, "sites": [["Ca", "4c", 0.0347, 0.25, 0.1748], ["Mg", "4c", 0.1374, 0.25, 0.5613], ["Au", "4c", 0.2662, 0.25, 0.8737]], "relaxed_in": "r²SCAN", "starting_structure": "a calculated one from the Materials Cloud three-dimensional crystals database, as copied in the data set Massive Atomic Diversity"}, "values": {"lines_allowed_by_symmetry": 18, "strongest_line_cm-1": null, "strongest_line_percent_of_area": null, "strongest_line_efficiency_1e-9_per_cm_per_sr": null, "total_efficiency_1e-9_per_cm_per_sr": null, "lines": [{"frequency_cm-1": 55, "symmetry": "Ag", "kinetic_energy_and_motion": "Au 97%"}, {"frequency_cm-1": 63, "symmetry": "Ag", "kinetic_energy_and_motion": "Au 93%"}, {"frequency_cm-1": 65, "symmetry": "B3g", "kinetic_energy_and_motion": "Au 99%"}, {"frequency_cm-1": 67, "symmetry": "B1g", "kinetic_energy_and_motion": "Au 98%"}, {"frequency_cm-1": 72, "symmetry": "B2g", "kinetic_energy_and_motion": "Au 99%"}, {"frequency_cm-1": 80, "symmetry": "B2g", "kinetic_energy_and_motion": "Au 100%"}, {"frequency_cm-1": 132, "symmetry": "Ag", "kinetic_energy_and_motion": "Ca 88%"}, {"frequency_cm-1": 145, "symmetry": "B1g", "kinetic_energy_and_motion": "Ca 87%"}, {"frequency_cm-1": 149, "symmetry": "B2g", "kinetic_energy_and_motion": "Ca 77%, Mg 22%"}, {"frequency_cm-1": 161, "symmetry": "Ag", "kinetic_energy_and_motion": "Ca 86%"}, {"frequency_cm-1": 165, "symmetry": "B3g", "kinetic_energy_and_motion": "Ca 100%"}, {"frequency_cm-1": 180, "symmetry": "B2g", "kinetic_energy_and_motion": "Ca 99%"}, {"frequency_cm-1": 211, "symmetry": "Ag", "kinetic_energy_and_motion": "Mg 96%"}, {"frequency_cm-1": 219, "symmetry": "B2g", "kinetic_energy_and_motion": "Mg 93%"}, {"frequency_cm-1": 229, "symmetry": "B3g", "kinetic_energy_and_motion": "Mg 99%"}, {"frequency_cm-1": 240, "symmetry": "B2g", "kinetic_energy_and_motion": "Mg 84%, Ca 16%"}, {"frequency_cm-1": 240, "symmetry": "Ag", "kinetic_energy_and_motion": "Mg 83%, Ca 16%"}, {"frequency_cm-1": 242, "symmetry": "B1g", "kinetic_energy_and_motion": "Mg 88%"}], "optical_modes_by_where_symmetry_allows_them": {"Raman": "6Ag + 3B1g + 6B2g + 3B3g", "infrared": "5B1u + 2B2u + 5B3u", "neither Raman nor infrared": "3Au"}}, "ground_state": {"method": "r²SCAN", "program": "dft", "energy_above_hull_meV_per_atom": 0, "magnetic_order": "none"}, "notes_on_the_results": {"notes": ["In r²SCAN the crystal has no gap, so any laser would be in resonance.", "A separate calculation of its harmonic spectrum, by frozen waves, found no imaginary mode at its own wavevectors."]}, "run_times": {"this_property": ["r²SCAN DFPT Γ-point phonons with their ground state (12 atoms, 320 k-points): 13 min on 16 vCPUs (AMD EPYC)."]}}